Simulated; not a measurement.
{"formula": "ErVO4", "space_group": "I4_1/amd", "property": "band gap under pressure", "method": {"name": "r²SCAN, from cells of slightly less and more volume with the shape and atoms relaxed, at 0 K", "program": "our DFT code", "known_error": "In our tests of r²SCAN on nine mostly stiff crystals without moments, the gap's dE/d ln V was on average 1.0 eV from the measured one and its dE/dP 7 meV per GPa, though a soft crystal's error per GPa can be many times that; none of those tests used our PAW files with 4f in the core."}, "notes": ["With 4f held in the core, the band edges are those of the other electrons, and the real crystal may have a 4f level between them.", "The remaining notes are on the crystal's structure and ground state.", "Er is calculated as trivalent, with its 4f electrons held in the core, so their moment and levels are left out. Its PAW file is pslibrary's, regenerated with an added f projector that was set by agreement with VASP.", "The gap in r²SCAN is usually too narrow, but the 4f levels that are left out, above all Pr's and Tb's, can really lie inside a wide gap, and make the real one narrower still."], "structure": {"origin_choice": 2, "cell": {"a": 7.06, "c": 6.233}, "sites": [["Er", "4a", 0, 0.75, 0.125], ["V", "4b", 0, 0.25, 0.375], ["O", "16h", 0, 0.0646, 0.1996]], "relaxed_in": "r²SCAN", "starting_structure": "a measured one from the Crystallography Open Database"}, "values": {"gap_slope_with_pressure_meV_per_GPa": 7.2, "gap_slope_with_log_volume_eV": -1.07, "least_direct_gap_slope_with_log_volume_eV": -1.07, "hydrostatic_bulk_modulus_GPa": 149}, "measured": ["The measured bulk modulus is 134 GPa, at room temperature, by x-ray diffraction under pressure, on a single crystal (Sánchez-Martín et al., Inorganic Chemistry, 2025).", "A bulk modulus that is fitted to volumes under pressure depends on how fast the fit lets it rise with pressure, and can be off by several per cent. At room temperature it also tends to lie below its value at 0 K.", "Measured: bulk modulus 134 GPa (single crystal, single-crystal XRD in helium).", "Measured: bulk modulus 136 GPa (from Brillouin-scattering elastic constants)."], "ground_state": {"method": "r²SCAN", "program": "our DFT code", "energy_above_hull_meV_per_atom": 0, "band_gap_eV": 3.33, "magnetic_order_without_4f_moments": "none"}, "notes_on_the_results": {"notes": ["With 2% less and more volume (steps of 0.02 in ln V), and the shape and atoms relaxed, the pressure changes by +3.13 and −2.82 GPa, which is a bulk modulus of 149 GPa. Each 1% of volume changes a by 0.39% and c by 0.22%.", "The r²SCAN gap changes by +22 meV when squeezed and by −20 meV when stretched, so dE/d ln V is −1.07 eV and dE/dP is 7.2 meV per GPa.", "The gap stays direct, so the least direct gap has nearly the same slope."]}, "run_times": {"this_property": ["Our DFT code, r²SCAN relaxation in a fixed cell, 5 runs (12 atoms, 256 k-points): from 6 s (1 step) to 12 s (4 steps) on 16 vCPUs (AMD EPYC), summing to 43 s.", "Our DFT code, r²SCAN single point with band energies, 3 runs (12 atoms, 4×4×4 k-mesh, bands at 38 k-points): 9 s each on 4 vCPUs (AMD EPYC), summing to 27 s.", "Together these used 13 vCPU-minutes."]}}